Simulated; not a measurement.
{"formula": "HIO3", "space_group": "P2_12_12_1", "property": "surface energy and band edges", "of": {"face": "(0 0 1)", "termination": "O, with O at 1.01 Å beneath it as cut"}, "method": {"name": "r²SCAN+rVV10 on a slab, with HSE06 for the band edges that are marked so", "program": "dft", "known_error": "In our tests on ten faces, ionisation energies were on average 0.4 eV off in HSE06 and 0.8 in r²SCAN, and up to 1.1 and 1.7 too low (MgO), and seven faces' affinities 0.3 and 0.4 eV off on average, and up to 0.9 and 1.2; the surface energy is untested."}, "notes": ["The band edges are the crystal's own, and leave out the face's states in the gap.", "Layers, chains or molecules can stay where the learned potential left them, with forces under the limit, so the outer atoms' moves are unsure.", "The cut isn't flat, but goes round some atoms.", "The cut breaks no bond between nearest neighbours.", "The slab is bare and stoichiometric. A learned potential (PET-OMat) chose its cut and starting positions, from which r²SCAN+rVV10 relaxed it, with its middle held. A reconstruction may have been missed.", "The remaining notes are on the crystal's structure and ground state.", "The gap in r²SCAN+rVV10 is typically 20 to 30% too narrow, by our tests.", "With spin–orbit coupling a gap in r²SCAN+rVV10 is usually too narrow, so it needn't be nearer the real one than the gap without."], "values": {"surface_energy_J_per_m2": 0.51, "ionisation_energy_eV": 9.07, "electron_affinity_eV": 5.48, "ionisation_energy_hse06_eV": 9.77, "electron_affinity_hse06_eV": 5.31, "gap_at_face_eV": 3.48, "filled_surface_states_above_valence_top_eV": 0.11, "tensile_surface_stress_averaged_over_directions_N_per_m": -0.1, "outer_atoms_move_out_from_slab_middle_A": {"O": 0.11}}, "structure": {"cell": {"a": 5.449, "b": 5.782, "c": 7.587}, "sites": [["H", "4a", 0.2411, 0.1755, 0.3678], ["I", "4a", 0.2102, 0.5916, 0.338], ["O", "4a", 0.0724, 0.9748, 0.2566], ["O", "4a", 0.1, 0.6657, 0.5538], ["O", "4a", 0.16, 0.6968, 0.9203]], "relaxed_in": "r²SCAN+rVV10", "starting_structure": "a measured one, of the deuterated compound, from the Crystallography Open Database", "slab": {"atoms": 60, "thickness_A": 22.8, "surface_cell": {"a": 5.45, "b": 5.78, "gamma": 90.0}}}, "ground_state": {"method": "r²SCAN+rVV10", "program": "dft", "energy_above_hull_meV_per_atom": 0, "magnetic_order": "none"}, "notes_on_the_results": {"notes": ["The values leave out spin–orbit coupling, which takes the crystal's gap from 3.59 to 3.40 eV, and can move both band edges.", "Another cut of this face gives 0.53 J/m².", "The remaining notes are on the crystal's structure and ground state.", "Its volume ends 5% smaller than in the measured structure from which it began. The calculation leaves out thermal and zero-point expansion."]}, "run_times": {"this_property": ["The learned potential PET-OMat, first guess at the structure, which DFT may not use (20 atoms): 11 s on 4 vCPUs (AMD EPYC).", "The learned potential PET-OMat, screening and relaxations of candidate slabs, 3 runs (at most 128 atoms): from 2.3 min (1 face) to 12 min (13 faces) on 16 vCPUs (AMD EPYC), summing to 17 min.", "r²SCAN+rVV10 relaxation in a fixed cell, 8 runs (cell with vacuum): from 16 s (40 atoms, 9 k-points, 8 steps) to 70 s (60 atoms, 9 k-points, 5 steps) on 16 vCPUs, summing to 5.7 min.", "r²SCAN+rVV10 single point, 11 runs (cell with vacuum): from 8 s (40 atoms, 9 k-points) to 45 s (60 atoms, 16 k-points) on 16 vCPUs, summing to 4.5 min.", "r²SCAN+rVV10 single point, 4 runs: from 18 s (20 atoms, 60 k-points) to 47 s (40 atoms, 6 k-points, cell with vacuum) on 4 vCPUs (Intel Xeon), summing to 2.0 min.", "r²SCAN+rVV10 single point with band energies, 4 runs (cell with vacuum): from 46 s (60 atoms, 16 k-points, bands at 28 k-points) to 2.1 min (100 atoms, 12 k-points, bands at 18 k-points) on 16 vCPUs, summing to 5.3 min.", "r²SCAN+rVV10 single point with band energies, 2 runs (20 atoms, bands at 1 k-point): 11 s (24 k-points) and 14 s (36 k-points) on 4 vCPUs (Intel Xeon).", "HSE06 single point with band energies (20 atoms, 24 k-points, bands at 2 k-points): 23 s on 16 vCPUs (Intel Xeon).", "HSE06 single point, 4 runs (cell with vacuum): from 67 s (40 atoms, 9 k-points) to 3.3 min (60 atoms, 6 k-points) on 16 vCPUs (Intel Xeon), summing to 6.9 min.", "Together these used 11 vCPU-hours.", "These runs were for 4 cuts of its faces together."]}}